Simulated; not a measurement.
{"formula": "Sc5RuAl4", "space_group": "P4/mmm", "property": "plasma frequency and Fermi velocity", "method": {"name": "r²SCAN", "program": "The DFT code and BoltzTraP2 26.3.1", "known_error": "In our tests on 28 metals, its plasma frequencies missed the measured ones by 13% in the median and were mostly too high, most of all in the magnets Fe and FeSn, at 1.7 and 2.6 times the measured."}, "notes": ["BoltzTraP2 interpolated the bands from 304 irreducible k-points. The sums over the Fermi surface are at 300 K, without spin–orbit coupling. The plasma frequency is Drude's, unscreened. All electrons are taken to have one mean free path λ, which isn't calculated. Correlations that make electrons heavier are left out."], "values": {"plasma_frequency_eV": 3.19, "rms_fermi_velocity_1e5_m_per_s": 4.44, "resistivity_times_mean_free_path_1e-16_ohm_m2": 22.9, "lowest_plasma_frequency_eV": 2.99, "highest_plasma_frequency_eV": 3.28, "resistivity_times_mean_free_path_along_best_axis_1e-16_ohm_m2": 21.7, "resistivity_times_mean_free_path_along_worst_axis_1e-16_ohm_m2": 25.8}, "structure": {"cell": {"a": 3.321, "c": 16.874}, "sites": [["Sc", "1a", 0, 0, 0], ["Sc", "2g", 0, 0, 0.2061], ["Sc", "2g", 0, 0, 0.4117], ["Ru", "1d", 0.5, 0.5, 0.5], ["Al", "2h", 0.5, 0.5, 0.103], ["Al", "2h", 0.5, 0.5, 0.3094]], "relaxed_in": "r²SCAN", "starting_structure": "a calculated one from the Alexandria database"}, "ground_state": {"method": "r²SCAN", "program": "dft", "energy_above_hull_meV_per_atom": 6, "magnetic_order": "none"}, "notes_on_the_results": {"notes": ["The plasma frequency is 3.28 eV in the ab plane and 2.99 along c, with a root mean square of 3.19. On their own k-mesh, these sums have 0.37 states per eV and atom at the Fermi level.", "The resistivity times λ is 21.7 × 10⁻¹⁶ Ω m² in the ab plane and 25.8 along c, with a harmonic mean of 22.9."]}, "run_times": {"this_property": ["r²SCAN single point with band energies (10 atoms, 288 k-points, bands at 56 k-points): 16 s on 4 vCPUs (AMD EPYC).", "r²SCAN single point with band energies, 4 runs (10 atoms, 288 k-points): from 9 s (bands at 304 k-points) to 19 s (bands at 320 k-points) on 16 vCPUs (AMD EPYC), summing to 54 s.", "BoltzTraP2, band interpolation and Boltzmann transport, 3 runs (10 atoms, 7 bands): from 4 s (56 irreducible k-points) to 5 s (304 irreducible k-points) on 4 vCPUs (Intel Xeon), summing to 13 s.", "Together these used 16 vCPU-minutes."]}}